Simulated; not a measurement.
{"formula": "KNa2ThF8", "space_group": "I-4m2", "property": "magnetic ground state among collinear orders", "method": {"name": "r²SCAN", "program": "dft", "known_error": "On oxides and halides that come out as metals without a U in our tests, it told rightly whether a magnet has a net moment or is an antiferromagnet in 25 of 44, and gave moments to 32 of 38 that have no magnetic order. Its competing phases and elements may have used any of our builds. Put on one zero, their energies agreed within 0.13 meV per atom in nine of ten, but about one magnetic run in fifty ended in another state."}, "notes": ["The moments are spins alone, and a site's is that within a sphere whose radius is about 0.4 of its atom's shortest bond.", "The values with spin–orbit coupling rest on a further run, with no atom moved and the spins started along c. All the others leave it out.", "r²SCAN can give a metal moments that are too large, or that the real one lacks, and can choose the wrong order."], "caution": "Some of these results are doubtful; see the notes after them.", "values": {"magnetic_order": "ferromagnetic", "kind_of_order_is_decided_in_this_method": false, "net_moment_μB_per_formula_unit": 1.0, "magnetisation_T": 0.063, "site_moments_μB": {"F": 0.13}, "spin_polarisation_at_fermi_level_percent": -100, "whole_band_gap_of_the_insulating_spin_eV": 7.94, "with_spin_orbit": {"net_spin_moment_μB_per_formula_unit": 0.96}, "without_it_on_the_same_k_points": {"net_spin_moment_μB_per_formula_unit": 1.0}, "list_of_orders": [{"order": "parallel spins", "energy_meV_per_magnetic_atom": 0}, {"order": "no moments", "energy_meV_per_magnetic_atom": 10.3}]}, "structure": {"cell": {"a": 5.587, "c": 11.79}, "sites": [["K", "2a", 0, 0, 0], ["Na", "2b", 0, 0, 0.5], ["Na", "2c", 0, 0.5, 0.25], ["Th", "2d", 0, 0.5, 0.75], ["F", "16j", 0.2309, 0.2499, 0.6359]], "relaxed_in": "r²SCAN", "starting_structure": "a calculated one from the Alexandria database"}, "ground_state": {"method": "r²SCAN", "program": "dft", "energy_above_hull_meV_per_atom": 91}, "notes_on_the_results": {"notes": ["By their coarse meshes of k-points, the list's energies can be several meV off.", "The polarisation is averaged over about 0.1 eV, and is negative since it favours the minority spin.", "The magnetic order is undecided, since a rougher run with opposed spins, which are slight within the atomic spheres, ended near or below parallel spins and wasn't followed up. The values are for the lowest of the other states.", "No state is clearly lower than this one, of those found from seven collinear starts. The list's distances and energies, per F, are from rougher runs with fewer k-points, on the structure relaxed from parallel spins. With the two compared states relaxed and with the full k-points, the best other state lies 10.0 meV per F higher. One rougher run, whose opposed spins are slight within the atomic spheres, ended 1.2 meV per F above parallel spins, and isn't counted among the other states. So parallel spins may lead by less or not at all.", "The ground state's Fermi level lies about 0.3 eV below a gap of about 7.5 eV, with 1 hole between them for every 12 atoms. It is a half-metal, with its gap in the majority spin. The crystal's carriers and moments are those of holes in its anions' p bands. A functional without exact exchange spreads such holes too far, and so can a hybrid on the same symmetric structure. A real crystal would probably trap them, on single anions or in bonds between two, and not be a magnetic metal.", "Spin–orbit coupling takes the ground state's density of states at the Fermi level from 0.62 to 0.99 per eV per atom. So large a change may come from a sharp peak, and is then unreliable."]}}